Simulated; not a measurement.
{"formula": "Li2CdSiO4", "space_group": "Pmn2_1", "property": "band gap", "method": {"name": "HSE06, without phonons or spin–orbit coupling, but for the values that name the coupling", "program": "dft"}, "notes": ["Coordinates of k are in the reciprocal axes of the conventional cell."], "values": {"band_gap_eV": 4.58, "gap_type": "indirect", "valence_top_at": "zone-boundary point k = (0.5, 0, 0.5)", "conduction_bottom_at": "Γ", "least_direct_gap_eV": 4.9, "least_direct_gap_at": "Γ", "band_gap_with_spin_orbit_eV": 4.58}, "structure": {"cell": {"a": 6.505, "b": 5.323, "c": 5.043}, "sites": [["Li", "4b", 0.2495, 0.1703, 0], ["Cd", "2a", 0, 0.3226, 0.4962], ["Si", "2a", 0, 0.6871, 0.0071], ["O", "2a", 0, 0.3854, 0.9329], ["O", "2a", 0, 0.7112, 0.3305], ["O", "4b", 0.2024, 0.8272, 0.8831]], "relaxed_in": "r²SCAN", "starting_structure": "a calculated one from the Materials Cloud three-dimensional crystals database, as copied in the data set Massive Atomic Diversity"}, "ground_state": {"method": "r²SCAN", "program": "dft", "energy_above_hull_meV_per_atom": 0, "band_gap_eV": 3.48, "magnetic_order": "none"}, "notes_on_the_results": {"notes": ["Spin–orbit coupling doesn't change the gap in r²SCAN on this structure, and so is taken not to change HSE06's."], "on_the_method": {"known_error": "In our tests on crystals other than halides to which it gave 4 to 6 eV, HSE06 missed 14 measured band gaps by 0.4 eV on average, nearly always too narrow, and 28 edges of absorption by as much, either way."}}, "run_times": {"this_property": ["HSE06 single point with band energies (16 atoms, 36 k-points, bands at 8 k-points): 24 s on 16 vCPUs (AMD EPYC).", "r²SCAN+SOC single point with band energies (16 atoms, 72 k-points, with a search for the band edges over many further k-points): 34 s on 16 vCPUs (AMD EPYC).", "Together these used 15 vCPU-minutes.", "Of these, the runs added for a study of the band edges with spin–orbit coupling (methods run: r²SCAN+SOC) used 9.1 vCPU-minutes.", "A calculation may also rest on runs that weren't added for it."]}}